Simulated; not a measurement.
{"formula": "Zn2AsAt", "space_group": "I-42d", "property": "effective masses", "method": {"name": "r²SCAN+rVV10 without spin–orbit coupling or phonons, as the bare bands' conductivity masses, averaged over each edge's carriers at 300 K", "program": "The DFT code and BoltzTraP2 26.3.1", "known_error": "Without spin–orbit coupling, masses in compounds of Tl, Pb, Bi, Po or At can be far off, and in our tests on two lead chalcogenides were about four times the measured ones or more."}, "notes": ["A carrier's mass is the harmonic mean over directions.", "The distance to the next band is the least at one k-point, among the states within 0.1 eV of the edge.", "Spin–orbit coupling on its heavy atoms can change the masses markedly.", "Spin–orbit coupling splits a degenerate valence top, and can make the holes' density-of-states mass lighter.", "The remaining notes are on the crystal's structure and ground state.", "Nearly all the compounds of At from which the hull is built are copies of like elements' compounds, so a missing competing phase is likelier than usual.", "Spin–orbit coupling, left out unless a result names it, is strong in At. In our r²SCAN tests it raised four astatides' formation energies by 0.2 eV per At atom, lowered KAtF₄'s by as much, and narrowed the astatides' gaps by up to 0.9 eV.", "The ground state's two gaps alone don't show whether spin–orbit coupling has inverted the bands.", "The gap in r²SCAN+rVV10 is typically 20 to 30% too narrow, by our tests.", "With spin–orbit coupling a gap in r²SCAN+rVV10 is usually too narrow, unless the bands are inverted, so it needn't be nearer the real one than the gap without."], "structure": {"cell": {"a": 6.094, "c": 12.009}, "sites": [["Zn", "8d", 0.1673, 0.25, 0.125], ["As", "4a", 0, 0, 0], ["At", "4b", 0, 0, 0.5]], "relaxed_in": "r²SCAN+rVV10", "starting_structure": "a guess, made by putting other elements into another crystal's structure, with its cell estimated from like compounds, by learned potentials and a fit to DFT's volumes"}, "values": {"electron_mass_mₑ": 0.092, "electron_masses_by_direction_mₑ": {"in the ab plane": 0.087, "along c": 0.1}, "electron_density_of_states_mass_mₑ": 0.088, "effective_density_of_conduction_states_at_300_K_per_cm3": 6.5e+17, "conduction_bottom_at": "Γ", "distance_to_the_next_conduction_band_eV": 1.0, "hole_mass_mₑ": 0.52, "hole_masses_by_direction_mₑ": {"in the ab plane": 0.48, "along c": 0.64}, "hole_density_of_states_mass_mₑ": 1.3, "effective_density_of_valence_states_at_300_K_per_cm3": 3.7e+19, "valence_top_at": "Γ", "distance_to_the_next_valence_band_eV": 0.0}, "ground_state": {"method": "r²SCAN+rVV10", "program": "dft", "energy_above_hull_meV_per_atom": 0, "magnetic_order": "none"}, "notes_on_the_results": {"notes": ["Two bands meet at the valence top, to within 5 meV."]}, "run_times": {"this_property": ["r²SCAN+rVV10 single point with band energies (8 atoms, 75 k-points, bands at 30 k-points): 55 s on 4 vCPUs (Intel Xeon).", "r²SCAN+rVV10 single point with band energies, 5 runs (8 atoms, 75 k-points): from 21 s (bands at 126 k-points) to 71 s (bands at 320 k-points) on 16 vCPUs, summing to 3.4 min.", "BoltzTraP2, band interpolation and Boltzmann transport (8 atoms, 4 bands, 638 irreducible k-points): 13 s on 4 vCPUs (Intel Xeon).", "Together these used 59 vCPU-minutes."]}}